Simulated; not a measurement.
{"material": "amorphous SiO₂/largely crystalline HfO₂ with an oxide layer of 50% Nb and 50% Sn", "family": "dipole layers between amorphous silica and largely crystalline hafnia", "design": {"dopant": "Sn", "codopant": "Nb", "share": 50}, "added_cations_1e14_per_cm2": {"Nb": 3.63, "Sn": 3.63}, "method": "Learned potentials made this structure. NEP89 quenched the two films, and PET-MAD relaxed them, and then, with every mass set to 25 u, melted the middle of the stack at 5000 K, held it at 3200 K for 4.5 ps, cooled it to 1400 K in 9 ps and then to 100 K, and relaxed it. r²SCAN at 500 eV (PAW, Γ point, dipole correction) then relaxed it for up to 12 steps, towards 0.12 eV/Å. Atoms tagged 0 stayed where the potentials put them, and those tagged 2 moved as one body. The undoped stacks' and crystalline oxides' values were calculated beforehand in the DFT code, with the same PAW files. A threshold shift is the vacuum step of a blank, which is the same stack with a layer of HfO₂, less this stack's.", "check_against_measurements": "This method missed its check: for six elements, differences between mean shifts were 0.32 V off, where 0.25 was allowed and predicting no change gives 0.44. That supports a large change's direction, and not its size. The other quantities are unchecked. No measured shift was compared for Nb. No measured shift was compared for Sn.", "limits": "There is no silicon channel, gate metal or fixed charge, and the layer was put at the interface by hand. The potentials have no explicit long-range electrostatics. PET-MAD's energies favour large dipoles more than r²SCAN's do, so it probably exaggerates differences between layers. The slab's free faces can set its gap. The melt's height is fixed by an assumed volume for each oxide, which the added thickness mostly repeats.", "note": "This is one small glass. Its step scatters from glass to glass by 0.6 to 1.2 V, depending on the layer, so only the mean of many is a prediction. A state's shares are as the DFT code divides it among the atoms, and another division would give other shares.", "zero_of_the_shifts": "The blank only adds HfO₂ to HfO₂, which should shift nothing, yet its vacuum step lies 0.26 ± 0.05 V from that of the stack with no layer, for an unknown cause. So the zero of these shifts is unsure by about that much, and those from the blank were mostly more negative than the measured ones. This layer's mean shift is negative from the blank and positive from the stack with no layer, so the calculation doesn't show which way it moves a threshold.", "threshold_shift_of_all_cells_V": {"mean": -0.095, "standard_error": 0.073, "cells": 119, "mean_from_the_stack_with_no_layer": 0.182}, "left_out_of_the_mean_because": "the gap was under 0.2 eV", "r2SCAN": {"vacuum_step_hafnia_less_silica_eV": -1.487, "slab_gap_eV": 0.061, "highest_filled_state_shares": {"O": 0.96, "Si": 0.0, "Hf": 0.03, "Sn": 0.0, "Nb": 0.0}, "lowest_empty_state_shares": {"O": 0.83, "Si": 0.0, "Hf": 0.02, "Sn": 0.15, "Nb": 0.0}, "threshold_shift_V": 0.603, "largest_force_left_eV_per_angstrom": 0.216, "dopants": {"Nb": {"effective_coordination_number": 4.45, "oxygen_bond_angstrom": 1.906, "share_of_its_oxygens_on_Si": 0.06, "share_of_its_oxygens_on_Hf": 0.78}, "Sn": {"effective_coordination_number": 4.77, "oxygen_bond_angstrom": 2.059, "share_of_its_oxygens_on_Si": 0.14, "share_of_its_oxygens_on_Hf": 0.5}}, "Si_O_Si_bridges": 46, "oxygens_on_one_Si": 4, "O_O_bonds": 0}, "structure_from_the_learned_potentials": {"cell_angstrom": [10.5, 10.5, 30.0], "elements": "O Si O O O O Si O O O Si O O Si O O Si Si Si O O Si O O O Si Si O Si O O O Si O O Si Si O O Si O Si O Si O O O O Si Si O O Si O O Si O O Si O O O O O O O Si O O O Si O O O Hf O O O O O Hf O O Hf O O Hf O O O Hf O O O Hf O O O Hf O Hf O O O O O O O O O O O Hf O O Hf Hf Hf O O Hf O O Hf Hf Hf Hf Hf Hf Hf O O O Hf Hf Hf O O O O O O Hf O Sn Sn O O O O O Nb Sn O O O O O O O O O O Nb O Nb O Nb O Sn", "tags": "01001000101100110111010010110011010010011000100000010010000101110110111111221222111211221221211221211122211212222211212222212122211111112111121211111111111111111111111111", "positions_angstrom": [[7.891, 5.193, 6.593], [9.297, 1.816, 10.614], [6.822, 0.282, 8.323], [1.609, 0.13, 8.274], [1.805, 1.732, 10.591], [0.536, 1.276, 6.152], [8.693, 3.921, 7.257], [8.406, 7.182, 8.294], [3.31, 8.684, 12.103], [0.491, 7.145, 8.187], [8.896, 4.655, 10.366], [7.779, 1.848, 10.116], [2.058, 3.404, 5.643], [9.74, 7.282, 9.233], [9.697, 6.063, 10.346], [7.08, 8.974, 10.189], [4.563, 2.6, 8.532], [2.796, 7.138, 11.922], [3.494, 4.636, 13.501], [7.361, 4.844, 10.835], [5.439, 8.671, 8.026], [9.687, 9.408, 11.661], [3.94, 5.146, 5.505], [1.858, 6.798, 5.914], [5.751, 6.723, 9.317], [4.308, 0.776, 6.203], [6.111, 5.843, 10.67], [0.276, 9.424, 12.82], [6.03, 9.64, 9.177], [7.02, 7.79, 6.12], [5.764, 9.494, 12.433], [1.03, 0.065, 15.832], [7.302, 1.797, 8.589], [9.916, 8.632, 10.197], [4.41, 7.724, 5.759], [0.564, 7.515, 6.59], [6.877, 8.53, 11.753], [9.622, 7.086, 5.963], [4.414, 2.258, 5.454], [3.237, 2.136, 11.35], [9.446, 0.548, 11.556], [1.221, 1.483, 9.076], [6.127, 2.892, 8.63], [3.434, 6.524, 6.24], [4.656, 4.562, 14.636], [3.928, 3.719, 7.577], [5.436, 10.142, 5.846], [4.317, 1.161, 7.795], [8.194, 6.815, 6.714], [3.628, 3.622, 5.988], [8.135, 2.38, 7.305], [1.302, 6.849, 12.422], [0.884, 2.815, 6.572], [3.536, 6.479, 7.85], [10.125, 1.486, 9.267], [1.424, 10.497, 6.652], [8.848, 4.271, 8.818], [2.868, 0.084, 5.915], [5.616, 8.594, 6.41], [9.574, 3.362, 11.147], [0.703, 9.109, 6.333], [6.361, 6.984, 11.813], [3.334, 3.345, 12.433], [4.735, 10.005, 10.106], [10.112, 3.799, 6.484], [4.075, 2.498, 10.034], [4.142, 6.284, 9.355], [1.507, 2.741, 8.089], [4.672, 5.042, 10.397], [8.338, 8.777, 12.351], [4.35, 9.854, 11.702], [3.004, 6.958, 10.29], [4.931, 2.286, 18.463], [7.527, 2.954, 19.229], [10.115, 0.605, 23.016], [8.367, 9.989, 22.729], [9.818, 3.257, 20.514], [6.615, 9.667, 24.541], [8.366, 7.265, 22.537], [8.362, 2.015, 22.53], [8.536, 4.811, 19.736], [1.997, 4.659, 14.182], [7.246, 8.364, 17.322], [4.864, 8.519, 24.118], [1.755, 3.153, 17.152], [6.587, 8.557, 21.079], [1.364, 8.521, 24.122], [1.363, 4.742, 22.732], [0.061, 8.562, 20.39], [4.864, 9.99, 22.726], [8.364, 3.266, 24.116], [6.63, 1.031, 20.899], [8.365, 4.74, 22.73], [3.004, 0.76, 20.968], [8.452, 8.195, 20.506], [3.115, 1.974, 24.485], [3.119, 7.225, 24.494], [5.191, 7.167, 16.268], [6.614, 5.854, 23.02], [10.117, 2.644, 15.781], [1.344, 10.214, 20.211], [2.621, 8.659, 20.554], [4.862, 4.742, 22.73], [6.611, 7.226, 24.489], [6.613, 1.974, 24.483], [8.35, 9.901, 19.395], [3.517, 9.178, 16.881], [4.86, 7.266, 22.534], [3.312, 6.174, 20.839], [4.862, 2.015, 22.53], [10.111, 1.973, 24.488], [1.364, 9.99, 22.729], [3.114, 0.605, 23.014], [1.361, 7.268, 22.539], [10.186, 0.612, 21.002], [8.54, 1.425, 20.115], [8.366, 8.518, 24.12], [0.58, 1.464, 17.24], [3.113, 9.667, 24.542], [1.361, 2.018, 22.532], [4.863, 3.266, 24.115], [10.116, 9.665, 24.545], [10.112, 7.223, 24.498], [1.348, 6.965, 20.298], [10.114, 5.856, 23.023], [1.399, 3.145, 20.575], [1.362, 3.268, 24.118], [6.616, 0.603, 23.014], [3.113, 5.856, 23.022], [4.678, 8.292, 20.652], [10.092, 5.98, 20.964], [3.592, 3.444, 20.364], [4.829, 9.97, 19.422], [5.34, 8.898, 17.683], [4.716, 5.078, 19.554], [4.75, 1.509, 20.235], [6.613, 4.414, 24.543], [9.561, 7.445, 14.471], [0.488, 5.579, 16.199], [5.927, 4.816, 17.858], [3.73, 6.051, 12.717], [10.113, 4.414, 24.546], [10.197, 9.26, 14.753], [3.112, 4.414, 24.545], [6.65, 2.265, 17.524], [0.592, 6.26, 14.236], [1.599, 7.26, 18.232], [6.412, 5.207, 20.668], [4.978, 7.304, 19.001], [9.212, 1.203, 18.006], [1.498, 7.997, 15.223], [1.67, 4.933, 17.566], [0.481, 2.899, 13.909], [7.247, 3.251, 15.983], [9.782, 4.614, 14.061], [8.222, 6.742, 19.325], [8.607, 10.265, 15.455], [1.352, 4.886, 19.477], [1.27, 1.779, 19.266], [3.757, 0.803, 12.114], [6.536, 0.27, 17.289], [1.349, 10.133, 18.258], [9.337, 4.551, 17.961], [1.732, 8.706, 16.965], [10.041, 8.796, 17.002], [8.431, 9.757, 17.281], [3.446, 5.278, 17.668], [5.761, 5.473, 16.09], [7.513, 5.772, 15.617], [8.989, 4.4, 16.0]]}, "structure_after_r2SCAN": {"cell_angstrom": [10.5, 10.5, 30.0], "elements": "O Si O O O O Si O O O Si O O Si O O Si Si Si O O Si O O O Si Si O Si O O O Si O O Si Si O O Si O Si O Si O O O O Si Si O O Si O O Si O O Si O O O O O O O Si O O O Si O O O Hf O O O O O Hf O O Hf O O Hf O O O Hf O O O Hf O O O Hf O Hf O O O O O O O O O O O Hf O O Hf Hf Hf O O Hf O O Hf Hf Hf Hf Hf Hf Hf O O O Hf Hf Hf O O O O O O Hf O Sn Sn O O O O O Nb Sn O O O O O O O O O O Nb O Nb O Nb O Sn", "tags": "01001000101100110111010010110011010010011000100000010010000101110110111111221222111211221221211221211122211212222211212222212122211111112111121211111111111111111111111111", "positions_angstrom": [[7.891, 5.193, 6.593], [9.31, 1.819, 10.592], [6.822, 0.282, 8.323], [1.609, 0.13, 8.274], [1.783, 1.663, 10.592], [0.536, 1.276, 6.152], [8.693, 3.921, 7.257], [8.406, 7.182, 8.294], [3.291, 8.572, 12.129], [0.491, 7.145, 8.187], [8.921, 4.648, 10.36], [7.784, 1.828, 10.122], [2.058, 3.404, 5.643], [9.74, 7.282, 9.233], [9.694, 6.075, 10.354], [7.081, 8.981, 10.201], [4.563, 2.6, 8.532], [2.794, 7.029, 11.886], [3.474, 4.479, 13.375], [7.39, 4.812, 10.849], [5.439, 8.671, 8.026], [9.689, 9.421, 11.59], [3.94, 5.146, 5.505], [1.858, 6.798, 5.914], [5.799, 6.682, 9.281], [4.308, 0.776, 6.203], [6.148, 5.809, 10.639], [0.297, 9.256, 12.722], [6.03, 9.64, 9.177], [7.02, 7.79, 6.12], [5.733, 9.425, 12.459], [0.858, -0.34, 15.592], [7.302, 1.797, 8.589], [9.881, 8.66, 10.143], [4.41, 7.724, 5.759], [0.564, 7.515, 6.59], [6.873, 8.515, 11.751], [9.622, 7.086, 5.963], [4.414, 2.258, 5.454], [3.227, 2.004, 11.298], [9.531, 0.572, 11.57], [1.221, 1.483, 9.076], [6.127, 2.892, 8.63], [3.434, 6.524, 6.24], [4.691, 4.225, 14.414], [3.928, 3.719, 7.577], [5.436, 10.142, 5.846], [4.317, 1.161, 7.795], [8.194, 6.815, 6.714], [3.628, 3.622, 5.988], [8.135, 2.38, 7.305], [1.296, 6.616, 12.284], [0.884, 2.815, 6.572], [3.536, 6.479, 7.85], [10.121, 1.477, 9.244], [1.424, 10.497, 6.652], [8.848, 4.271, 8.818], [2.868, 0.084, 5.915], [5.616, 8.594, 6.41], [9.625, 3.354, 11.111], [0.703, 9.109, 6.333], [6.392, 6.958, 11.787], [3.243, 3.238, 12.332], [4.718, 9.932, 10.123], [10.112, 3.799, 6.484], [4.087, 2.42, 10.03], [4.186, 6.256, 9.322], [1.507, 2.741, 8.089], [4.71, 5.004, 10.373], [8.333, 8.854, 12.355], [4.321, 9.75, 11.708], [3.058, 6.913, 10.274], [4.771, 2.179, 18.489], [7.453, 2.522, 19.0], [9.943, 0.004, 22.744], [8.195, 9.388, 22.457], [9.643, 2.741, 20.326], [6.443, 9.066, 24.269], [8.194, 6.664, 22.265], [8.19, 1.414, 22.258], [8.407, 4.334, 19.543], [2.006, 4.45, 14.138], [7.006, 8.134, 17.05], [4.692, 7.918, 23.846], [1.616, 2.726, 16.841], [6.415, 8.045, 20.766], [1.191, 7.92, 23.85], [1.191, 4.141, 22.46], [-0.103, 8.026, 20.118], [4.692, 9.389, 22.454], [8.192, 2.665, 23.844], [6.45, 0.508, 20.622], [8.193, 4.139, 22.458], [2.847, 0.154, 20.717], [8.31, 7.681, 20.259], [2.943, 1.373, 24.213], [2.947, 6.624, 24.222], [5.063, 6.69, 16.008], [6.442, 5.253, 22.748], [9.961, 2.204, 15.575], [1.176, 9.684, 19.976], [2.449, 8.097, 20.274], [4.69, 4.14, 22.458], [6.439, 6.625, 24.217], [6.441, 1.373, 24.211], [8.162, 9.427, 19.191], [3.275, 8.642, 16.64], [4.688, 6.665, 22.262], [3.156, 5.6, 20.553], [4.69, 1.414, 22.258], [9.938, 1.372, 24.216], [1.192, 9.39, 22.457], [2.942, 0.004, 22.742], [1.189, 6.667, 22.267], [10.023, 0.079, 20.727], [8.366, 0.952, 19.929], [8.194, 7.917, 23.848], [0.495, 1.006, 17.072], [2.941, 9.066, 24.27], [1.188, 1.417, 22.26], [4.691, 2.665, 23.843], [9.944, 9.064, 24.273], [9.939, 6.622, 24.226], [1.184, 6.418, 20.063], [9.942, 5.255, 22.751], [1.213, 2.629, 20.408], [1.19, 2.667, 23.846], [6.444, 0.002, 22.742], [2.941, 5.255, 22.75], [4.472, 7.693, 20.408], [9.896, 5.459, 20.684], [3.321, 2.883, 20.303], [4.646, 9.443, 19.159], [5.07, 8.282, 17.448], [4.462, 4.36, 19.312], [4.571, 0.934, 20.03], [6.441, 3.813, 24.271], [9.389, 7.065, 14.075], [0.3, 5.162, 15.962], [5.801, 4.296, 17.541], [3.716, 5.945, 12.725], [9.941, 3.812, 24.274], [9.949, 8.898, 14.515], [2.94, 3.813, 24.273], [6.408, 2.182, 17.333], [0.481, 5.939, 13.991], [1.366, 6.726, 17.969], [6.257, 4.66, 20.384], [4.789, 6.774, 18.727], [9.166, 0.728, 17.849], [1.259, 7.607, 14.992], [1.474, 4.487, 17.37], [0.627, 2.652, 13.955], [7.158, 2.974, 15.718], [9.798, 4.203, 13.807], [8.004, 6.251, 19.038], [8.367, 9.962, 15.173], [1.157, 4.353, 19.251], [1.175, 1.307, 19.037], [3.717, 0.7, 12.116], [6.462, 0.199, 17.177], [1.21, 9.671, 18.013], [9.268, 4.108, 17.758], [1.483, 8.222, 16.754], [9.809, 8.509, 16.715], [8.141, 9.576, 16.991], [3.257, 4.763, 17.583], [5.805, 5.074, 15.794], [7.555, 5.482, 15.387], [8.936, 4.037, 15.776]]}, "run_times": ["melt and quench of 2 cells with the learned potential PET-MAD, 64 runs (170 atoms): 2,131 to 8,545 s each on 4 vCPUs (AMD EPYC, Intel Xeon).", "r²SCAN relaxation, 128 runs (170 atoms): 104 to 881 s each on 16 vCPUs (AMD EPYC, Intel Xeon).", "HSE06 single point, 3 runs (170 atoms): 659 to 1,040 s each on 16 vCPUs (AMD EPYC, Intel Xeon)."]}